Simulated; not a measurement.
{"material": "amorphous In₈₄Sn₉Zn₇ oxide", "family": "amorphous oxide semiconductors", "design": {"base": "In", "second": "Sn", "second_percent": 9, "third": "Zn", "third_percent": 7, "fourth": null, "fourth_percent": 0}, "nominal_atomic_percent": {"In": 33.47, "O": 60.16, "Sn": 3.59, "Zn": 2.79}, "method": "One cell of this glass, which learned potentials quenched from the melt and DFT then relaxed. One cell's values scatter about the glass's. Springs kept the hot anions from pairing. So fast a quench leaves more disorder than a real glass has, and the composition may really crystallise or unmix. VASP then calculated the cells in r²SCAN+rVV10 at one k-point, without spin. A cell counts as relaxed if no force is over 0.15 eV/Å. A learned potential proposes how the ions follow a strain or a field, and directions in which it slides are pinned. That can leave one cell's modulus a fifth too high. The moduli are Voigt's averages, an upper bound. Neighbours are counted within 1.32 times the cation's usual distance to its three nearest anions, and their means are over the cations. The mean bond length averages each kind of bond's median. The formation energy is from the elements' crystals and molecules, whose runs had their own cutoff and k-meshes, with no correction. The electrons' responses are plain r²SCAN's. ε∞ is from our DFT code, by perturbation theory on a 3×3×3 mesh, with the cells as VASP had relaxed them. The ions' part of κ is VASP's, with Born charges from a finite field at one k-point. The spectrum is VASP's, of independent electrons on a 3×3×3 mesh, with the empty bands raised by HSE06's shift. Tauc's line is fitted where α is 30,000 to 200,000 per cm, and no gap is given where it ends well below the cells' lowest transitions. The index is at 633 nm, from our DFT code's ε∞, with that spectrum's dispersion.", "check_against_measurements": {"summary": "Against measurements on dense films and bulk glasses of oxides and oxynitrides, this method's mean error, and its root-mean-square error in a change, were: density 1% low and 5% (45 cases); Young's modulus 18% low and 21% (29 cases); index 1% high and 3% (34 cases); dielectric constant κ 3% low and 37% (76 cases); Tauc gap 13% low and 23% (31 cases, and 1 with no value). Over amorphous materials of all sorts, they were 1% high and 2% for 50 bond lengths, and 1% high and 13% for 53 coordination numbers. No formation energy or thermal conductivity was compared. Those cases had ε∞ from VASP's finite field at one k-point, so the index and κ with our DFT code's ε∞ haven't been compared with measurements.", "properties": {"density": {"bar": "met", "least_change_taken_as_resolved": "12%"}, "Young's modulus": {"bar": "missed, with an error in a change of 21% (23% among films), against a bar of 11% and 64% for predicting no change", "least_change_taken_as_resolved": "26%"}, "refractive index": {"bar": "missed, with an error in a change of 4.1% among films, against a bar of 3.5% and 19% for predicting no change", "least_change_taken_as_resolved": "7%"}, "dielectric constant κ": {"bar": "missed, with an error in a change of 37% (45% among films), against a bar of 15% and 90% for predicting no change", "least_change_taken_as_resolved": "57%"}, "mean bond length": {"bar": "missed, with an error in a change of 2.7% among films, against a bar of 2% and 22% for predicting no change", "least_change_taken_as_resolved": "4%"}, "mean coordination number": {"bar": "missed, with an error in a change of 13% (15% among films), against a bar of 10% and 69% for predicting no change", "least_change_taken_as_resolved": "17%"}}}, "atoms_in_the_cell": {"In": 34, "O": 61, "Sn": 4, "Zn": 2}, "density_g_per_cm3": 6.826, "youngs_modulus_gpa": 109.776, "mean_coordination": 5.65, "mean_bond_length_angstrom": 2.146, "formation_energy_ev_per_atom": -1.76, "static_dielectric_constant": 16.148, "refractive_index": 2.214, "bulk_modulus_gpa": 117.399, "shear_modulus_gpa": 40.834, "electronic_dielectric_constant": 4.562, "hse06_gap_between_levels_at_gamma_ev": 1.859, "failures": [], "structure_from_the_learned_potential": {"cubic_cell_side_angstrom": 11.032, "positions_angstrom": {"In": [[1.453, 4.43, 3.869], [9.636, 1.915, 0.075], [10.111, 8.963, 6.159], [8.248, 6.403, 9.304], [1.284, 10.073, 11.012], [2.505, 4.85, 10.5], [1.899, 2.056, 1.625], [4.098, 10.047, 1.534], [1.863, 7.366, 5.844], [3.825, 7.628, 9.288], [5.843, 1.045, 7.56], [4.758, 4.428, 2.58], [7.624, 4.249, 1.22], [10.455, 5.408, 0.846], [3.638, 9.79, 7.028], [9.397, 5.946, 6.346], [0.966, 4.208, 7.194], [10.463, 0.75, 2.851], [6.731, 1.286, 2.21], [0.62, 7.384, 9.103], [3.763, 3.747, 6.707], [6.393, 9.961, 10.298], [9.426, 3.518, 3.953], [5.937, 7.191, 1.023], [5.673, 4.332, 9.286], [2.588, 7.164, 1.745], [1.002, 0.976, 7.404], [3.174, 1.561, 4.607], [7.96, 0.766, 5.089], [7.871, 6.67, 3.629], [5.429, 9.346, 4.162], [11.016, 8.08, 3.26], [6.523, 3.661, 5.536], [4.856, 6.526, 6.003]], "O": [[2.87, 5.674, 6.496], [10.529, 10.445, 7.561], [0.041, 7.225, 7.028], [1.211, 5.308, 8.922], [6.817, 10.839, 3.64], [2.089, 3.203, 5.505], [4.035, 5.573, 9.352], [9.844, 1.527, 4.667], [1.439, 5.398, 1.151], [3.73, 8.335, 5.375], [4.497, 10.896, 8.752], [8.427, 7.63, 7.525], [5.6, 10.29, 6.26], [7.611, 8.096, 10.546], [8.316, 9.913, 5.893], [8.062, 5.01, 5.03], [10.309, 7.413, 1.492], [1.64, 6.563, 3.712], [9.547, 7.44, 4.688], [9.966, 9.811, 2.484], [5.618, 4.697, 7.209], [0.231, 3.237, 2.642], [6.485, 7.703, 5.142], [5.353, 7.838, 7.749], [2.949, 0.335, 0.472], [1.505, 0.823, 3.341], [0.832, 9.056, 4.929], [8.75, 1.826, 1.916], [10.862, 4.703, 5.377], [6.48, 5.662, 2.387], [10.086, 6.507, 10.107], [4.608, 8.253, 2.475], [4.864, 8.607, 10.81], [7.519, 8.172, 2.171], [2.396, 8.321, 7.88], [10.807, 2.583, 7.449], [10.524, 9.249, 10.17], [5.742, 0.076, 0.83], [3.946, 10.807, 3.586], [2.421, 0.179, 6.104], [9.26, 3.924, 10.962], [2.626, 2.621, 8.106], [9.055, 1.448, 9.228], [6.821, 5.44, 10.565], [4.895, 4.819, 4.679], [7.337, 10.258, 8.445], [7.337, 2.576, 3.975], [3.141, 3.149, 2.999], [8.623, 4.795, 7.944], [8.431, 10.595, 11.013], [7.509, 2.052, 6.788], [4.073, 5.833, 1.121], [5.943, 3.074, 1.431], [9.11, 5.085, 2.514], [4.852, 2.115, 5.901], [0.256, 0.887, 0.785], [5.241, 2.33, 9.201], [2.785, 2.877, 10.953], [2.09, 7.94, 10.596], [1.711, 0.255, 9.235], [1.867, 9.139, 2.031]], "Sn": [[6.936, 8.833, 6.898], [3.352, 1.41, 9.656], [9.285, 10.513, 9.113], [8.998, 8.838, 0.928]], "Zn": [[2.121, 10.073, 3.884], [8.98, 2.896, 7.908]]}}, "structure_relaxed_by_dft": {"cubic_cell_side_angstrom": 11.01, "positions_angstrom": {"In": [[1.454, 4.407, 3.87], [9.602, 1.906, 0.067], [10.098, 8.945, 6.149], [8.228, 6.416, 9.299], [1.275, 10.052, 10.976], [2.537, 4.849, 10.503], [1.901, 2.049, 1.612], [4.089, 10.015, 1.523], [1.864, 7.35, 5.824], [3.816, 7.596, 9.261], [5.857, 1.036, 7.544], [4.75, 4.418, 2.575], [7.603, 4.218, 1.222], [10.428, 5.4, 0.84], [3.637, 9.771, 7.016], [9.369, 5.937, 6.334], [0.972, 4.238, 7.186], [10.455, 0.774, 2.85], [6.707, 1.277, 2.199], [0.619, 7.375, 9.089], [3.76, 3.73, 6.717], [6.343, 9.955, 10.24], [9.404, 3.517, 3.945], [5.913, 7.162, 1.004], [5.709, 4.321, 9.256], [2.594, 7.146, 1.761], [1.017, 0.995, 7.385], [3.191, 1.555, 4.591], [7.944, 0.761, 5.066], [7.869, 6.661, 3.606], [5.432, 9.309, 4.137], [11.004, 8.087, 3.23], [6.51, 3.653, 5.521], [4.856, 6.504, 5.992]], "O": [[2.856, 5.65, 6.488], [10.507, 10.451, 7.532], [0.046, 7.194, 7.014], [1.239, 5.311, 8.931], [6.816, 10.797, 3.613], [2.084, 3.177, 5.508], [4.059, 5.545, 9.314], [9.828, 1.537, 4.675], [1.43, 5.391, 1.166], [3.736, 8.31, 5.36], [4.534, 10.846, 8.768], [8.426, 7.632, 7.518], [5.593, 10.273, 6.236], [7.577, 8.098, 10.535], [8.307, 9.89, 5.86], [8.04, 5.002, 5.018], [10.174, 7.391, 1.519], [1.642, 6.539, 3.714], [9.539, 7.424, 4.671], [9.911, 9.819, 2.508], [5.62, 4.698, 7.187], [0.227, 3.219, 2.631], [6.486, 7.674, 5.133], [5.358, 7.819, 7.742], [2.944, 0.334, 0.476], [1.515, 0.82, 3.332], [0.834, 9.039, 4.926], [8.723, 1.844, 1.913], [10.834, 4.688, 5.369], [6.468, 5.647, 2.38], [10.069, 6.49, 10.084], [4.555, 8.203, 2.469], [4.838, 8.589, 10.788], [7.435, 8.196, 2.192], [2.39, 8.3, 7.86], [10.812, 2.612, 7.52], [10.495, 9.235, 10.139], [5.724, 0.074, 0.819], [3.961, 10.786, 3.563], [2.428, 0.175, 6.081], [9.231, 3.916, 10.922], [2.65, 2.584, 8.102], [8.993, 1.448, 9.202], [6.804, 5.45, 10.562], [4.874, 4.812, 4.663], [7.332, 10.233, 8.407], [7.302, 2.57, 3.949], [3.141, 3.137, 2.991], [8.553, 4.8, 7.933], [8.394, 10.604, 10.994], [7.506, 2.052, 6.76], [4.06, 5.798, 1.094], [5.905, 3.054, 1.403], [9.09, 5.064, 2.505], [4.854, 2.107, 5.897], [0.254, 0.88, 0.767], [5.264, 2.318, 9.183], [2.794, 2.868, 10.928], [2.093, 7.928, 10.586], [1.751, 0.215, 9.191], [1.803, 9.103, 2.043]], "Sn": [[6.928, 8.815, 6.871], [3.373, 1.39, 9.649], [9.263, 10.498, 9.087], [8.923, 8.866, 0.963]], "Zn": [[2.13, 10.052, 3.889], [8.96, 2.907, 7.894]]}}, "run_times": ["r²SCAN response to a field in our DFT code, 4 runs (100 to 103 atoms): 29 to 37 s each on one H100."]}